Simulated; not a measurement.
{"formula": "RuP4", "space_group": "P-1", "property": "relaxed structure and ground state", "method": {"name": "BEEF-vdW", "program": "VASP 6.6.1", "in_general": "The crystal is relaxed with density functional theory in VASP, a plane-wave PAW code, using BEEF-vdW, a nonlocal van der Waals functional that was trained on molecules, solids and surfaces, with spin. DFT starts from a learned potential's guess (PET-MAD or PET-OMat) where that lies near the starting structure, and from the starting structure too where the guess goes far. A few collinear magnetic orders are tried wherever a moment survives, and the relaxation keeps the starting symmetry unless such an order lowers it. All this is at 0 K, for perfectly ordered crystals, without zero-point energy, spin–orbit coupling or a Hubbard U. VASP gives the energies, forces and stresses, and our own optimiser moves the atoms and the cell, with the stress corrected for the finite cutoff."}, "structure": {"cell": {"a": 4.755, "b": 7.211, "c": 7.593, "alpha": 111.11, "beta": 90.36, "gamma": 100.46}, "sites": [["Ru", "1a", 0, 0, 0], ["Ru", "2i", 0.0577, 0.6265, 0.3291], ["P", "2i", 0.1793, 0.1621, 0.7853], ["P", "2i", 0.2065, 0.7039, 0.8754], ["P", "2i", 0.2737, 0.4273, 0.4508], ["P", "2i", 0.3412, 0.9148, 0.5633], ["P", "2i", 0.3924, 0.1694, 0.2319], ["P", "2i", 0.4019, 0.6316, 0.0986]], "relaxed_in": "BEEF-vdW", "starting_structure": "a measured one from the Crystallography Open Database", "before_relaxation": {"space_group": "P-1", "cell": {"a": 4.713, "b": 7.145, "c": 7.519, "alpha": 111.08, "beta": 90.35, "gamma": 100.48}, "sites": [["Ru", "1a", 0, 0, 0], ["Ru", "2i", 0.0583, 0.6206, 0.3286], ["P", "2i", 0.178, 0.1622, 0.7852], ["P", "2i", 0.2048, 0.7039, 0.8751], ["P", "2i", 0.2729, 0.4271, 0.4511], ["P", "2i", 0.3405, 0.9144, 0.563], ["P", "2i", 0.3914, 0.1679, 0.2315], ["P", "2i", 0.4021, 0.6317, 0.099]]}}, "values": {"volume_Å3_per_atom": 15.87, "density_g_per_cm3": 4.71, "formation_energy_eV_per_atom": -0.426, "band_gap_eV": 1.12, "least_direct_gap_eV": 1.31, "magnetic_order": "none"}, "measured": ["Measured at an unlisted temperature: a = 4.713 Å, b = 7.145 Å, c = 7.519 Å, α = 111.08°, β = 90.35° and γ = 100.48° (Braun and Jeitschko, Zeitschrift für anorganische und allgemeine Chemie 445, 157, 1978; COD 1534314). The relaxed volume is 2.8% larger. In the measured cell, the relaxed fractional coordinates put every atom within 0.05 Å of its measured place."], "notes_on_the_results": {"notes": ["Relaxed RuP₄: space group P-1, 15 atoms in the primitive cell, 15.87 Å³ per atom, 4.71 g/cm³", "Neighbours: Ru1 and Ru2 have 6 P at 2.33 to 2.43 Å [RuP₆ octahedron, angles 78 to 99°]. P1, P2 and P3 have 2 P at 2.17 to 2.25 Å and 2 Ru at 2.33 to 2.43 Å. P4, P5 and P6 have 3 P at 2.17 to 2.31 Å and 1 Ru at 2.36 to 2.41 Å. The shortest Ru–Ru distance is 3.66 Å.", "Formation energy: −0.426 eV per atom, from hcp Ru (space group P6_3/mmc) and black P (space group Cmce; measured enthalpies usually start from red P or else from white P, which lies higher).", "Magnetism: no moments survive from a start with parallel spins.", "Band gap (BEEF-vdW): 1.12 eV, indirect, from a point near k = (−0.25, 0.37, 0.25) to a point near k = (−0.18, 0.05, 0.38). At their nearest, the two edges' k-points lie 0.28 Å⁻¹ apart. The least direct gap is 1.31 eV, at a point near k = (−0.22, 0.29, 0.22). Here k is in the reciprocal axes of the conventional cell."]}, "run_times": {"this_calculation": ["VASP, BEEF-vdW single point, 2 runs (15 atoms): 51 s (24 k-points, spin-polarised, light settings) and 2.1 min (96 k-points) on 32 vCPUs (AMD EPYC).", "The learned potential PET-OMat, finite-difference Hessian to precondition DFT's relaxation (15 atoms): 15 s on 4 vCPUs (AMD EPYC).", "VASP, BEEF-vdW relaxation (15 atoms, 24 k-points, 4 steps): 2.2 min on 32 vCPUs (AMD EPYC).", "VASP, BEEF-vdW single point with band energies (15 atoms, 45 k-points, bands at 285 k-points): 3.2 min on 32 vCPUs (AMD EPYC).", "Together these used 4.5 vCPU-hours."]}}